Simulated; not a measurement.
{"formula": "CoRhSn4", "space_group": "I4/mcm", "property": "plasma frequency and Fermi velocity", "method": {"name": "r²SCAN", "program": "The DFT code and BoltzTraP2 26.3.1", "known_error": "In our tests on 28 metals, its plasma frequencies missed the measured ones by 13% in the median and were mostly too high, most of all in the magnets Fe and FeSn, at 1.7 and 2.6 times the measured."}, "notes": ["BoltzTraP2 interpolated the bands from 860 irreducible k-points. The sums over the Fermi surface are at 300 K, without spin–orbit coupling. The plasma frequency is Drude's, unscreened. All electrons are taken to have one mean free path λ, which isn't calculated. Correlations that make electrons heavier are left out.", "These are the figures of the magnetic order that is given, and can change much with that order.", "The remaining notes are on the crystal's structure and ground state.", "r²SCAN puts the magnetic metals Cr, Fe and Co too low in energy beside many of their compounds, so one that has been made can seem unstable, most of all where that element is among its competing phases. r²SCAN puts grey tin, the reference for Sn, about 0.1 eV per atom too far below white tin, the metal (against the real difference in Mehl et al., arXiv:2010.07168). So a metal's formation energy can be about 0.1 eV too high for each Sn atom, as our fit to measured intermetallics also finds, with a wide scatter. That changes its energy above the hull only where elemental Sn is a competing phase.", "r²SCAN can give a metal moments that are too large, or that the real one lacks, and can choose the wrong order."], "values": {"plasma_frequency_eV": 2.72, "rms_fermi_velocity_1e5_m_per_s": 3.65, "resistivity_times_mean_free_path_1e-16_ohm_m2": 29.4, "lowest_plasma_frequency_eV": 2.6, "highest_plasma_frequency_eV": 2.78, "resistivity_times_mean_free_path_along_best_axis_1e-16_ohm_m2": 27.1, "resistivity_times_mean_free_path_along_worst_axis_1e-16_ohm_m2": 35.2}, "structure": {"cell": {"a": 6.424, "c": 11.488}, "sites": [["Co", "4c", 0, 0, 0], ["Rh", "4a", 0, 0, 0.25], ["Sn", "16l", 0.1628, 0.6628, 0.1293]], "relaxed_in": "r²SCAN", "starting_structure": "a calculated one from the Alexandria database"}, "ground_state": {"method": "r²SCAN", "program": "dft", "energy_above_hull_meV_per_atom": 117, "magnetic_order": "antiferromagnetic"}, "notes_on_the_results": {"notes": ["The plasma frequency is 2.78 eV in the ab plane and 2.60 along c, with a root mean square of 2.72. On their own k-mesh, these sums have 0.42 states per eV and atom at the Fermi level.", "The resistivity times λ is 27.1 × 10⁻¹⁶ Ω m² in the ab plane and 35.2 along c, with a harmonic mean of 29.4."]}, "run_times": {"this_property": ["r²SCAN single point with band energies, 8 runs (12 atoms, 432 k-points, spin-polarised): from 14 s (bands at 48 k-points) to 80 s (bands at 320 k-points) on 16 vCPUs, summing to 6.5 min.", "BoltzTraP2, band interpolation and Boltzmann transport, 4 runs (12 atoms, 14 bands): from 5 s (48 irreducible k-points) to 9 s (860 irreducible k-points) on 4 vCPUs (Intel Xeon), summing to 26 s.", "Together these used 1.8 vCPU-hours."]}}